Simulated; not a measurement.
{"formula": "BiVO4", "space_group": "I4_1/amd", "property": "the elastic constants, and the bulk, shear and Young's moduli, in a hybrid", "method": {"name": "small strains in a hybrid, starting from the crystal as relaxed in r²SCAN0", "program": "dft", "run_in": "r²SCAN0", "as_run": ["The DFT code strained the relaxed crystal in r²SCAN0. Its stresses are corrected for a coarse k-mesh by runs of r²SCAN."], "by_quantity": ["bulk modulus: r²SCAN0, Hill's mean"], "in_general": "The crystal is strained slightly along each independent direction, in the hybrid that relaxed it and its own magnetic order. Each cell's atoms are relaxed on a coarse k-mesh, and r²SCAN's change of stress on a fine one corrects for that, except in a magnetic or correlated insulator, or where a strain nearly closes r²SCAN's gap. The moduli are Hill's means at 0 K. The DFT code relaxes the crystal and each strained cell's atoms, and gives the stresses. Our own scripts combine them and fit the constants."}, "notes": ["The DFT code strained the relaxed crystal in r²SCAN0. Its stresses are corrected for a coarse k-mesh by runs of r²SCAN."], "caution": "Some of these results are doubtful; see the notes after them.", "structure": {"origin_choice": 2, "cell": {"a": 7.261, "c": 6.398}, "sites": [["Bi", "4a", 0, 0.75, 0.125], ["V", "4b", 0, 0.25, 0.375], ["O", "16h", 0, 0.0698, 0.2067]], "relaxed_in": "r²SCAN0", "starting_structure": "a measured one from the Crystallography Open Database"}, "values": {"bulk_modulus_in_GPa": 133, "shear_modulus_in_GPa": 40, "Young's_modulus_in_GPa": 110}, "notes_on_the_results": {"notes": ["Elastic constants in GPa (atoms relaxed under strains of about 1%, x along a and y in the plane of a and b): C₁₁ = 214, C₁₂ = 52.7, C₁₃ = 97.6, C₃₃ = 313, C₄₄ = 41.3, C₆₆ = 10.1.", "A polycrystal, by Hill's mean: bulk modulus 133 GPa, shear modulus 40.2 GPa, Young's modulus 110 GPa, Poisson's ratio 0.36. The crystal is so anisotropic that the mean is only a rough guide, since Reuss's and Voigt's bounds put the shear modulus between 29.0 and 51.4 GPa.", "Held at r²SCAN0's lattice and not its own, and with its atoms relaxed, r²SCAN gives a bulk modulus of 137 GPa and a shear modulus of 37.5 GPa."]}, "run_times": {"this_calculation": ["r²SCAN relaxation in a fixed cell for the elastic constants (12 atoms, 5×5×5 k-mesh, 4 steps): 13 s on 4 vCPUs (AMD EPYC).", "r²SCAN relaxation in a fixed cell for the elastic constants, 4 runs (12 atoms, 5×5×5 k-mesh): from 10 s to 17 s (both of those: 7 steps) on 16 vCPUs, summing to 55 s.", "r²SCAN0 relaxation in a fixed cell for the elastic constants, 4 runs (12 atoms, 3×3×3 k-mesh): from 14 s (3 steps) to 35 s (6 steps) on 16 vCPUs, summing to 1.7 min.", "r²SCAN single point for the elastic constants, 8 runs (12 atoms): from 4 s (3×3×3 k-mesh) to 8 s (5×5×5 k-mesh) on 4 vCPUs (AMD EPYC), summing to 48 s.", "Together these used 46 vCPU-minutes."]}}